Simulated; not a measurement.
{"title": "The residual resistivity of Ir (fcc) with Mg on sites of Ir, 5.8 for each 100 of all its sites", "composition, at.%": {"Ir": 94.2, "Mg": 5.8}, "the perfect crystal": "Ir (fcc), Fm-3m (225)", "series": ["The residual resistivity of Ir (fcc) with Mg on sites of Ir", "The residual resistivity of Ir (fcc) with defects, about 6 for each 100 of all the crystal's sites", "The residual resistivity of metals with Mg on sites of the host, about 6 for each 100 of all the crystal's sites"], "method": "The Kubo–Greenwood formula, summed by our own script on the levels and velocities of plane-wave PAW DFT in VASP 6.6.1, in r²SCAN, PBEsol and LDA, all on structures that PBEsol relaxed at 400 eV on 2×2×2 k-points. Each method has one self-consistent run on each cell, on 8 other inequivalent k-points, at 400 eV, with a Gaussian smearing of 0.1 eV and the PBE PAW datasets Mg and Ir. The runs have no spin, and no moments were tried. A periodic cell conducts perfectly by itself, so each one's conductivity, as a mean over directions, was summed with an added scattering rate η of 0.1 to 0.5 eV (a Lorentzian's half width), and fitted to 1/(ρ + aη) + cη. The result is the cells' mean ρ, and the extrapolation is our own. The atoms are at rest, so it leaves out phonons, as well as grain boundaries, surfaces, spin–orbit coupling and localisation beyond the cell.", "structures found by": "Three supercells of different shapes each had 208 Ir sites. In each, 12 random Ir atoms were replaced by Mg. Each cell was shaken and relaxed on the learned potential PET-MAD, and PBEsol then relaxed its atoms and its cell. The disorder is frozen in, and wasn't annealed. We didn't calculate whether the crystal would hold so much, or would hold it in this form, so a real film may instead have other defects, clusters or a second phase.", "our tests": "We compared about 680 of our results with about 3 defects for each 100 sites, in PBEsol, with the dilute limit by another method and program, which they needn't match exactly. In hosts with ample carriers, about 530 defects with no spin gave a median of 0.99 times that limit, with four fifths between 0.78 and 1.22 times, and all between 0.3 and 2.5. Another 70 weak scatterers, whose limit is under 5 µΩ·cm, gave 0.8 to 2.3 times, and 34 that were run with spin 0.2 to 1.9. In semimetals and other hosts with few carriers, 46 gave 0.1 to 3.3 times. That leaves out the cases that we call unresolved and ten whose guests lay in another place, and no larger amount was compared. The functionals share these errors, so their spread is no bound on them.", "lab check": "This method narrowly passed its lab check on crystals. r²SCAN (or PBEsol, for three with moments) was off by a factor of 1.32 on average, where our limit for passing is 1.35, against the measured residual resistivities of 21 crystals with 2 to 26% of vacancies or solutes. It gave 0.6 to 1.3 times the measured value, but 3.5 times for one nitride whose perfect crystal is unstable. It put in the right order all ten pairs that differ only in amount, and whose measured values differ by over 20%. None had interstitials or exchanged atoms, and none was of NiAl, TiN, Ru, Mo, Rh or Ir.", "doubts": ["Spin–orbit coupling, which these values lack, raised the resistivity of a lone defect of their sort by 16% in our other runs."], "results": {"r²SCAN": {"the residual resistivity, in µΩ·cm": 24.9, "the same from each cell alone, µΩ·cm": [25.8, 25.5, 23.4], "the same from η of 0.2 to 0.6 eV, µΩ·cm": 25.7, "the same for the perfect crystal, which should give zero, µΩ·cm": 0.1, "states at the Fermi level, per eV and atom": 0.82, "the perfect crystal's states there": 0.81}, "PBEsol": {"the residual resistivity, in µΩ·cm": 24.0, "the same from each cell alone, µΩ·cm": [24.3, 25.2, 22.6], "the same from η of 0.2 to 0.6 eV, µΩ·cm": 24.9, "the same for the perfect crystal, which should give zero, µΩ·cm": 0.1, "states at the Fermi level, per eV and atom": 0.88, "the perfect crystal's states there": 0.84}, "LDA": {"the residual resistivity, in µΩ·cm": 24.1, "the same from each cell alone, µΩ·cm": [24.6, 25.1, 22.6], "the same from η of 0.2 to 0.6 eV, µΩ·cm": 24.9, "the same for the perfect crystal, which should give zero, µΩ·cm": 0.1, "states at the Fermi level, per eV and atom": 0.87, "the perfect crystal's states there": 0.84}}, "the methods' range, as % of their mean": 4, "the resistivity over the number of defects for each 100 of all the sites, µΩ·cm": {"r²SCAN": 4.3, "PBEsol": 4.2, "LDA": 4.2}, "each element's rough share of the states at the Fermi level within the atoms' spheres, in r²SCAN, %": {"Ir": 100, "Mg": 0}, "the relaxed cells, in PBEsol": {"density, g/cm³": 21.4, "the perfect crystal's density, g/cm³": 22.6, "swelling over the perfect crystal with as many sites, % by volume (unsure by 0.5 points or more)": 0.4, "the largest principal strain of any cell against the perfect crystal, at equal volumes, % (unsure by up to 2 points)": 0.1, "rms move of the atoms from their sites, Å": 0.02, "shortest and typical distance from an atom of the first element to the nearest of the second, Å": {"Mg–Mg": [2.76, 3.45], "Mg–Ir": [2.67, 2.7], "Ir–Ir": [2.65, 2.69]}}, "the first cell": {"vectors, Å": [[3.84, -9.598, 9.599], [3.837, -7.682, -11.521], [13.436, 5.76, 0.003]], "atoms, Å": [["Mg", 17.26, -11.52, -1.92], ["Mg", 9.6, -7.68, -5.77], ["Mg", 11.52, -11.49, -0.05], ["Mg", 15.36, -7.67, 0.0], ["Mg", 13.49, -11.5, 1.94], ["Mg", 7.66, -3.88, -7.66], ["Mg", 5.74, -9.59, -3.84], ["Mg", 15.36, -0.01, -3.81], ["Mg", 15.35, 0.0, -0.02], ["Mg", 7.69, -1.93, -1.92], ["Mg", 7.66, -3.84, 3.82], ["Mg", 9.61, -3.83, 5.79], ["Ir", 17.26, -3.84, -9.6], ["Ir", 17.27, -5.77, -7.68], ["Ir", 17.29, -7.66, -5.77], ["Ir", 15.36, -11.53, -3.85], ["Ir", 17.28, -9.58, -3.85], ["Ir", 19.2, -7.67, -3.84], ["Ir", 15.35, -13.46, -1.93], ["Ir", 19.19, -9.59, -1.92], ["Ir", 11.53, -5.76, -9.59], ["Ir", 13.44, -3.86, -9.58], ["Ir", 15.36, -1.92, -9.59], ["Ir", 9.58, -9.6, -7.71], ["Ir", 11.52, -7.71, -7.7], ["Ir", 13.43, -5.78, -7.67], ["Ir", 15.35, -3.85, -7.7], ["Ir", 9.6, -11.51, -5.75], ["Ir", 11.51, -9.58, -5.76], ["Ir", 13.42, -7.7, -5.77], ["Ir", 15.36, -5.75, -5.74], ["Ir", 17.27, -3.85, -5.78], ["Ir", 9.61, -13.45, -3.85], ["Ir", 11.5, -11.52, -3.82], ["Ir", 13.44, -9.58, -3.82], ["Ir", 15.35, -7.69, -3.82], ["Ir", 17.27, -5.77, -3.83], ["Ir", 9.58, -15.36, -1.91], ["Ir", 11.51, -13.46, -1.92], ["Ir", 13.48, -11.52, -1.94], ["Ir", 15.35, -9.59, -1.93], ["Ir", 17.28, -7.69, -1.93], ["Ir", 15.35, -11.49, -0.01], ["Ir", 17.28, -9.6, 0.02], ["Ir", 19.18, -7.69, 0.01], ["Ir", 5.74, -7.69, -9.62], ["Ir", 7.67, -5.76, -9.61], ["Ir", 9.62, -3.87, -9.63], ["Ir", 5.77, -9.59, -7.66], ["Ir", 7.67, -7.65, -7.68], ["Ir", 9.61, -5.75, -7.69], ["Ir", 11.52, -3.87, -7.68], ["Ir", 13.4, -1.91, -7.69], ["Ir", 15.35, 0.0, -7.66], ["Ir", 5.76, -11.54, -5.78], ["Ir", 7.68, -9.61, -5.77], ["Ir", 11.52, -5.76, -5.75], ["Ir", 13.44, -3.84, -5.76], ["Ir", 15.34, -1.95, -5.77], ["Ir", 7.67, -11.51, -3.85], ["Ir", 9.58, -9.61, -3.84], ["Ir", 11.51, -7.67, -3.85], ["Ir", 13.44, -5.77, -3.84], ["Ir", 15.38, -3.83, -3.85], ["Ir", 7.67, -13.44, -1.93], ["Ir", 9.57, -11.53, -1.92], ["Ir", 11.51, -9.58, -1.95], ["Ir", 13.43, -7.65, -1.92], ["Ir", 15.37, -5.74, -1.93], ["Ir", 17.26, -3.84, -1.9], ["Ir", 7.66, -15.37, 0.0], ["Ir", 9.56, -13.45, -0.01], ["Ir", 13.46, -9.56, 0.0], ["Ir", 17.29, -5.75, 0.0], ["Ir", 15.37, -9.59, 1.93], ["Ir", 17.3, -7.66, 1.95], ["Ir", 3.83, -7.69, -7.66], ["Ir", 5.76, -5.77, -7.7], ["Ir", 5.76, -7.69, -5.78], ["Ir", 7.65, -5.78, -5.74], ["Ir", 9.6, -3.87, -5.72], ["Ir", 11.55, -1.94, -5.75], ["Ir", 13.44, 0.0, -5.76], ["Ir", 7.67, -7.68, -3.82], ["Ir", 9.6, -5.74, -3.83], ["Ir", 11.51, -3.85, -3.83], ["Ir", 13.45, -1.93, -3.82], ["Ir", 5.77, -11.53, -1.92], ["Ir", 7.69, -9.59, -1.91], ["Ir", 9.6, -7.68, -1.94], ["Ir", 11.53, -5.79, -1.92], ["Ir", 13.42, -3.85, -1.91], ["Ir", 15.35, -1.97, -1.92], ["Ir", 7.7, -11.51, -0.01], ["Ir", 9.59, -9.58, 0.01], ["Ir", 11.54, -7.71, 0.01], ["Ir", 13.43, -5.76, 0.01], ["Ir", 15.34, -3.85, 0.03], ["Ir", 7.69, -13.44, 1.92], ["Ir", 9.58, -11.52, 1.93], ["Ir", 11.51, -9.59, 1.93], ["Ir", 13.43, -7.7, 1.94], ["Ir", 15.36, -5.75, 1.93], ["Ir", 17.28, -3.84, 1.92], ["Ir", 13.44, -9.57, 3.87], ["Ir", 15.36, -7.68, 3.82], ["Ir", 17.27, -5.77, 3.84], ["Ir", 3.85, -5.77, -5.77], ["Ir", 5.73, -3.83, -5.74], ["Ir", 7.67, -1.91, -5.73], ["Ir", 3.83, -7.67, -3.84], ["Ir", 5.75, -5.78, -3.85], ["Ir", 7.67, -3.85, -3.87], ["Ir", 9.61, -1.92, -3.87], ["Ir", 11.52, 0.0, -3.85], ["Ir", 13.43, 1.93, -3.83], ["Ir", 5.74, -7.67, -1.9], ["Ir", 7.67, -5.75, -1.92], ["Ir", 9.6, -3.85, -1.92], ["Ir", 11.51, -1.92, -1.93], ["Ir", 13.39, 0.0, -1.92], ["Ir", 5.77, -9.61, -0.01], ["Ir", 7.66, -7.68, -0.02], ["Ir", 9.6, -5.75, 0.0], ["Ir", 11.51, -3.84, 0.0], ["Ir", 13.43, -1.93, -0.01], ["Ir", 5.77, -11.51, 1.92], ["Ir", 7.68, -9.59, 1.92], ["Ir", 9.59, -7.68, 1.91], ["Ir", 11.51, -5.77, 1.94], ["Ir", 13.44, -3.85, 1.91], ["Ir", 15.35, -1.92, 1.93], ["Ir", 7.68, -11.52, 3.84], ["Ir", 9.6, -9.6, 3.84], ["Ir", 11.51, -7.67, 3.85], ["Ir", 13.44, -5.76, 3.84], ["Ir", 15.36, -3.83, 3.86], ["Ir", 13.45, -7.69, 5.76], ["Ir", 15.35, -5.74, 5.76], ["Ir", 17.29, -3.84, 5.76], ["Ir", 1.93, -3.84, -5.75], ["Ir", 3.83, -3.84, -3.83], ["Ir", 5.74, -1.91, -3.83], ["Ir", 7.67, 0.01, -3.84], ["Ir", 3.87, -5.76, -1.91], ["Ir", 5.74, -3.85, -1.92], ["Ir", 9.62, 0.01, -1.92], ["Ir", 11.53, 1.94, -1.91], ["Ir", 13.42, 3.83, -1.92], ["Ir", 3.85, -7.7, -0.01], ["Ir", 5.75, -5.75, 0.03], ["Ir", 7.68, -3.85, 0.04], ["Ir", 9.62, -1.93, 0.01], ["Ir", 11.52, 0.0, 0.02], ["Ir", 13.44, 1.92, 0.0], ["Ir", 5.76, -7.69, 1.93], ["Ir", 7.68, -5.79, 1.91], ["Ir", 9.61, -3.84, 1.93], ["Ir", 11.52, -1.92, 1.94], ["Ir", 13.43, 0.0, 1.93], ["Ir", 5.75, -9.6, 3.85], ["Ir", 7.68, -7.66, 3.84], ["Ir", 9.6, -5.79, 3.84], ["Ir", 11.51, -3.84, 3.83], ["Ir", 13.42, -1.92, 3.84], ["Ir", 15.36, -0.01, 3.81], ["Ir", 5.77, -11.52, 5.74], ["Ir", 7.68, -9.58, 5.77], ["Ir", 9.6, -7.66, 5.76], ["Ir", 11.53, -5.77, 5.76], ["Ir", 13.41, -3.84, 5.78], ["Ir", 15.35, -1.92, 5.75], ["Ir", 11.53, -7.7, 7.68], ["Ir", 13.43, -5.78, 7.67], ["Ir", 15.36, -3.83, 7.68], ["Ir", 1.93, -3.79, -1.92], ["Ir", 3.86, -1.92, -1.92], ["Ir", 5.74, 0.02, -1.92], ["Ir", 3.83, -3.84, -0.01], ["Ir", 5.76, -1.92, 0.01], ["Ir", 7.68, 0.0, 0.0], ["Ir", 9.6, 1.93, 0.0], ["Ir", 11.52, 3.85, 0.0], ["Ir", 3.84, -5.76, 1.92], ["Ir", 5.74, -3.85, 1.9], ["Ir", 7.68, -1.91, 1.89], ["Ir", 9.62, 0.01, 1.89], ["Ir", 11.52, 1.93, 1.92], ["Ir", 3.83, -7.68, 3.83], ["Ir", 5.75, -5.77, 3.85], ["Ir", 9.6, -1.88, 3.82], ["Ir", 11.51, 0.02, 3.85], ["Ir", 5.75, -7.69, 5.75], ["Ir", 7.66, -5.79, 5.76], ["Ir", 11.53, -1.9, 5.76], ["Ir", 5.75, -9.61, 7.68], ["Ir", 7.66, -7.68, 7.68], ["Ir", 9.6, -5.78, 7.7], ["Ir", 1.91, -1.93, 0.01], ["Ir", 3.84, 0.0, 0.0], ["Ir", 5.75, 1.9, 0.01], ["Ir", 1.92, -3.83, 1.93], ["Ir", 3.83, -1.91, 1.93], ["Ir", 5.76, 0.0, 1.93], ["Ir", 3.86, -3.84, 3.84], ["Ir", 3.84, -5.76, 5.76], ["Ir", 3.84, -7.68, 7.68], ["Ir", 21.1, -11.52, -1.92]]}, "run_times": ["relaxations with the learned potential PET-MAD, and not DFT, 4 runs (208 atoms): 26 to 32 s each on 4 vCPUs (AMD EPYC).", "PBEsol relaxation, in VASP, 4 runs (208 atoms): 1,747 to 3,249 s each on 32 vCPUs (AMD EPYC).", "r²SCAN single point with optical matrix elements, in VASP, 6 runs (208 atoms): 3,081 to 13,595 s each on 32 vCPUs (AMD EPYC, Intel Xeon).", "PBEsol single point with optical matrix elements, in VASP, 6 runs (208 atoms): 2,370 to 6,214 s each on 32 vCPUs (AMD EPYC, Intel Xeon).", "LDA single point with optical matrix elements, in VASP, 6 runs (208 atoms): 1,721 to 5,334 s each on 32 vCPUs (AMD EPYC, Intel Xeon)."]}